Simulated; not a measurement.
{"material": "amorphous Si₅₄Al₂₈P₁₈ oxide", "family": "silicate glasses and oxynitrides", "design": {"base": "Si", "second": "P", "second_percent": 18, "third": "Al", "third_percent": 28, "fourth": null, "fourth_percent": 0, "nitrogen": 0}, "nominal_atomic_percent": {"Al": 9.49, "O": 66.1, "P": 6.1, "Si": 18.31}, "method": "One cell of this glass, which learned potentials quenched from the melt and DFT then relaxed. One cell's values scatter about the glass's. Springs kept the hot anions from pairing. So fast a quench leaves more disorder than a real glass has, and the composition may really crystallise or unmix. VASP then calculated the cells in r²SCAN+rVV10 at one k-point, without spin. A cell counts as relaxed if no force is over 0.15 eV/Å. A learned potential proposes how the ions follow a strain or a field, and directions in which it slides are pinned. That can leave one cell's modulus a fifth too high. The moduli are Voigt's averages, an upper bound. Neighbours are counted within 1.32 times the cation's usual distance to its three nearest anions, and their means are over the cations. The mean bond length averages each kind of bond's median. The formation energy is from the elements' crystals and molecules, whose runs had their own cutoff and k-meshes, with no correction. The electrons' responses are plain r²SCAN's. The spectrum is of independent electrons on a finer mesh, with the empty bands raised by HSE06's shift. Tauc's line is fitted where α is 30,000 to 200,000 per cm, and no gap is given where it ends well below the cells' lowest transitions. The index is at 633 nm, from ε∞ in a finite field, with that spectrum's dispersion.", "check_against_measurements": {"summary": "Against measurements on dense films and bulk glasses of oxides and oxynitrides, this method's mean error, and its root-mean-square error in a change, were: density 1% low and 5% (45 cases); Young's modulus 18% low and 21% (29 cases); index 1% high and 3% (34 cases); dielectric constant κ 3% low and 37% (76 cases); Tauc gap 13% low and 23% (31 cases, and 1 with no value). Over amorphous materials of all sorts, they were 1% high and 2% for 50 bond lengths, and 1% high and 13% for 53 coordination numbers. No formation energy or thermal conductivity was compared.", "properties": {"density": {"bar": "met", "least_change_taken_as_resolved": "12%"}, "Young's modulus": {"bar": "missed, with an error in a change of 21% (23% among films), against a bar of 11% and 64% for predicting no change", "least_change_taken_as_resolved": "26%"}, "refractive index": {"bar": "missed, with an error in a change of 4.1% among films, against a bar of 3.5% and 19% for predicting no change", "least_change_taken_as_resolved": "7%"}, "dielectric constant κ": {"bar": "missed, with an error in a change of 37% (45% among films), against a bar of 15% and 90% for predicting no change", "least_change_taken_as_resolved": "57%"}, "Tauc gap": {"bar": "missed, with an error in a change of 23%, against a bar of 9% and 39% for predicting no change", "least_change_taken_as_resolved": "26%"}, "mean bond length": {"bar": "missed, with an error in a change of 2.7% among films, against a bar of 2% and 22% for predicting no change", "least_change_taken_as_resolved": "4%"}, "mean coordination number": {"bar": "missed, with an error in a change of 13% (15% among films), against a bar of 10% and 69% for predicting no change", "least_change_taken_as_resolved": "17%"}}}, "atoms_in_the_cell": {"Al": 10, "O": 68, "P": 6, "Si": 19}, "density_g_per_cm3": 2.17, "youngs_modulus_gpa": 67.941, "mean_coordination": 4.0, "mean_bond_length_angstrom": 1.637, "formation_energy_ev_per_atom": -2.9, "static_dielectric_constant": 3.918, "refractive_index": 1.453, "tauc_gap_ev": 7.166, "bulk_modulus_gpa": 39.186, "shear_modulus_gpa": 28.051, "electronic_dielectric_constant": 2.089, "hse06_gap_between_levels_at_gamma_ev": 6.059, "failures": [], "structure_from_the_learned_potential": {"cubic_cell_side_angstrom": 11.657, "positions_angstrom": {"Al": [[1.824, 1.914, 6.688], [11.059, 6.85, 4.347], [5.873, 10.612, 6.181], [2.413, 7.58, 2.323], [4.385, 5.179, 6.862], [7.265, 0.392, 1.416], [6.403, 3.648, 4.857], [10.641, 3.06, 1.57], [6.004, 7.938, 6.856], [2.904, 9.476, 6.771]], "O": [[3.851, 8.234, 1.654], [0.31, 11.036, 0.928], [3.404, 1.681, 5.876], [5.954, 8.571, 3.119], [0.454, 10.528, 3.478], [5.266, 8.133, 9.753], [7.893, 1.268, 2.798], [8.966, 10.491, 8.52], [2.383, 10.366, 8.109], [5.564, 6.287, 1.803], [7.295, 8.69, 7.853], [11.486, 6.451, 2.742], [1.741, 1.253, 8.27], [10.561, 1.514, 2.374], [5.856, 2.042, 5.308], [7.066, 10.059, 5.09], [7.761, 5.506, 2.85], [9.753, 4.036, 2.84], [0.65, 6.542, 5.621], [4.759, 11.468, 5.174], [6.631, 11.08, 7.731], [0.374, 4.074, 1.415], [8.061, 10.39, 1.51], [8.48, 8.674, 3.393], [3.63, 3.203, 1.421], [0.551, 1.276, 5.717], [2.767, 3.503, 10.566], [9.818, 2.9, 0.086], [10.307, 9.268, 1.872], [9.562, 5.923, 4.565], [11.493, 11.105, 8.822], [1.201, 8.657, 1.766], [1.81, 11.335, 10.433], [9.664, 1.381, 4.852], [6.774, 7.511, 5.362], [6.83, 4.352, 0.559], [4.099, 1.319, 11.349], [9.546, 1.114, 9.819], [2.948, 5.64, 5.672], [9.473, 10.974, 3.449], [2.57, 7.742, 6.754], [3.394, 3.81, 4.068], [2.249, 5.895, 1.985], [2.955, 11.169, 1.119], [5.733, 3.835, 2.989], [1.617, 1.677, 0.475], [5.217, 6.578, 7.751], [4.759, 9.268, 6.64], [6.212, 8.498, 0.48], [7.929, 3.305, 10.045], [0.973, 4.539, 3.916], [4.018, 5.812, 10.013], [7.093, 9.951, 10.001], [11.162, 8.592, 4.682], [6.651, 5.753, 9.921], [5.323, 3.552, 10.167], [1.61, 9.874, 5.552], [10.001, 0.953, 7.3], [4.291, 1.574, 3.464], [3.773, 4.139, 8.086], [5.57, 4.763, 5.768], [8.098, 3.913, 4.707], [2.464, 7.614, 4.194], [1.692, 3.591, 6.3], [10.905, 10.76, 5.704], [4.736, 10.428, 10.961], [7.702, 1.202, 11.631], [5.589, 0.003, 1.475]], "P": [[8.876, 4.824, 3.755], [7.493, 10.066, 8.504], [9.033, 9.842, 2.523], [2.094, 6.996, 5.525], [4.555, 1.297, 4.993], [0.242, 9.911, 4.887]], "Si": [[8.765, 2.116, 10.86], [5.797, 9.26, 10.784], [6.484, 5.007, 1.968], [4.393, 11.55, 0.442], [9.388, 1.003, 3.31], [5.32, 6.565, 9.447], [4.19, 3.115, 2.888], [6.732, 4.221, 10.575], [3.912, 4.199, 9.678], [0.212, 9.834, 1.985], [1.458, 11.446, 8.867], [1.637, 0.049, 0.318], [10.73, 0.76, 5.879], [10.043, 0.131, 8.677], [0.843, 5.232, 2.391], [7.052, 8.676, 4.285], [2.122, 4.257, 4.957], [5.381, 7.919, 1.769], [2.998, 2.441, 0.101]]}}, "structure_relaxed_by_dft": {"cubic_cell_side_angstrom": 11.671, "positions_angstrom": {"Al": [[1.827, 1.91, 6.689], [11.067, 6.866, 4.351], [5.881, 10.627, 6.19], [2.427, 7.585, 2.328], [4.386, 5.195, 6.866], [7.278, 0.389, 1.419], [6.404, 3.669, 4.863], [10.645, 3.065, 1.595], [6.017, 7.94, 6.859], [2.909, 9.478, 6.773]], "O": [[3.855, 8.243, 1.645], [0.323, 11.042, 0.933], [3.396, 1.677, 5.864], [5.964, 8.587, 3.118], [0.448, 10.542, 3.49], [5.273, 8.139, 9.77], [7.903, 1.269, 2.8], [8.968, 10.511, 8.534], [2.368, 10.36, 8.11], [5.576, 6.304, 1.807], [7.298, 8.714, 7.852], [11.501, 6.459, 2.748], [1.754, 1.242, 8.269], [10.578, 1.513, 2.391], [5.843, 2.07, 5.309], [7.072, 10.077, 5.089], [7.779, 5.504, 2.84], [9.766, 4.036, 2.861], [0.664, 6.574, 5.607], [4.78, 11.498, 5.186], [6.639, 11.096, 7.741], [0.366, 4.074, 1.426], [8.076, 10.41, 1.519], [8.491, 8.691, 3.39], [3.639, 3.209, 1.415], [0.552, 1.27, 5.723], [2.776, 3.497, 10.571], [9.815, 2.89, 0.114], [10.318, 9.296, 1.881], [9.572, 5.935, 4.554], [11.504, 11.125, 8.845], [1.201, 8.658, 1.795], [1.816, 11.346, 10.443], [9.669, 1.377, 4.866], [6.793, 7.524, 5.365], [6.826, 4.348, 0.565], [4.109, 1.318, 11.367], [9.551, 1.115, 9.838], [2.946, 5.638, 5.676], [9.479, 10.986, 3.463], [2.601, 7.744, 6.739], [3.389, 3.812, 4.064], [2.253, 5.897, 1.995], [2.966, 11.18, 1.119], [5.733, 3.85, 2.994], [1.627, 1.673, 0.475], [5.226, 6.589, 7.761], [4.767, 9.277, 6.646], [6.229, 8.513, 0.482], [7.94, 3.312, 10.068], [0.968, 4.545, 3.925], [4.021, 5.816, 10.026], [7.099, 9.958, 10.006], [11.164, 8.606, 4.675], [6.652, 5.76, 9.943], [5.327, 3.556, 10.185], [1.597, 9.856, 5.56], [10.015, 0.95, 7.314], [4.295, 1.578, 3.465], [3.792, 4.147, 8.088], [5.564, 4.791, 5.761], [8.099, 3.93, 4.709], [2.498, 7.61, 4.188], [1.694, 3.587, 6.307], [10.92, 10.77, 5.713], [4.744, 10.439, 10.975], [7.698, 1.196, 11.641], [5.603, 11.668, 1.477]], "P": [[8.884, 4.832, 3.758], [7.498, 10.081, 8.512], [9.043, 9.862, 2.531], [2.113, 7.0, 5.515], [4.556, 1.306, 4.994], [0.234, 9.917, 4.894]], "Si": [[8.77, 2.114, 10.881], [5.807, 9.27, 10.798], [6.486, 5.017, 1.971], [4.406, 11.56, 0.444], [9.397, 1.001, 3.321], [5.322, 6.574, 9.455], [4.192, 3.121, 2.887], [6.737, 4.227, 10.594], [3.918, 4.203, 9.684], [0.217, 9.843, 1.994], [1.46, 11.452, 8.875], [1.647, 0.043, 0.316], [10.742, 0.759, 5.891], [10.051, 0.131, 8.694], [0.841, 5.238, 2.397], [7.061, 8.691, 4.285], [2.121, 4.255, 4.961], [5.389, 7.935, 1.768], [3.006, 2.442, 0.099]]}}, "run_times": ["melt and quench on the learned potential PET-MAD-S 1.6 (with VASP's single points, to correct its pressure), 6 runs (100 to 103 atoms): 6,150 to 9,181 s each on 4 vCPUs (AMD EPYC).", "r²SCAN+rVV10 relaxation in VASP, 6 runs (100 to 103 atoms): 294 to 727 s each on 16 vCPUs (AMD EPYC).", "r²SCAN response to a field in VASP, 4 runs (100 to 103 atoms): 739 to 1,737 s each on 16 vCPUs (AMD EPYC, Intel Xeon).", "r²SCAN response to a field in VASP (again, by damped steps, as the Born charges had missed their sum rule), 3 runs (100 to 103 atoms): 996 to 2,365 s each on 16 vCPUs (AMD EPYC, Intel Xeon).", "r²SCAN+rVV10 force constants in VASP, 4 runs (100 to 103 atoms): 376 to 969 s each on 16 vCPUs (AMD EPYC, Intel Xeon).", "r²SCAN+rVV10 elastic constants in VASP, 6 runs (100 to 103 atoms): 564 to 1,562 s each on 16 vCPUs (AMD EPYC, Intel Xeon).", "HSE06 levels in VASP, 4 runs (100 to 103 atoms): 152 to 182 s each on 16 vCPUs (AMD EPYC).", "r²SCAN optical spectrum in VASP, 4 runs (100 to 103 atoms): 408 to 757 s each on 16 vCPUs (AMD EPYC, Intel Xeon)."]}